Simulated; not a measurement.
{"series": "On GaN(0001), with three F for every four top Ga atoms, one Ga atom takes 3 of an anionic ligand in exchange for the surface's halide", "what_changes": "the ligand", "about": "These values are gathered from the members' own records, and the series may have further members that aren't given here. A pair of members is compared in the methods that have both. The methods disagree on it if two put it in opposite orders, each by more than any stated margin, and it's otherwise too close to tell if one is within that margin. Signs are counted likewise. A percentage is null where the mean size is within the margin. Agreement between methods doesn't show that they're right.", "quantities": [{"quantity": "the energy to take up the last ligand from its acid, in eV", "methods_and_checks": ["A model of a step in thermal atomic layer etching. Materials and reagents are varied systematically, so this pair needn't be a known or workable etch. Each value is the energy of its equation's right side less the left, so a large positive one is a very unfavourable step. What isn't in square brackets is a gas. Each gas is the one written molecule, though some would condense or form dimers, as those of Al and Ga do strongly. Plane-wave PAW DFT, with no zero-point terms. Learned potentials proposed the structures, r²SCAN+rVV10 converged them, and any other method is a single point on those. RPBE has no dispersion term, so can put a state that dispersion binds, as it does a large adsorbed molecule, far too high. This sort missed our check against the temperatures at which chlorosilanes and TiCl₄ begin to etch fluoride powders, which tests only an order. Over 17 cases, the energy of an atom's whole removal from one flat face in r²SCAN+rVV10 put 28 of 38 like pairs (74%) in the measured order, where the mark was 75% and chance gives 50%. Those cases rest on seven slabs, and no other ligand or sort of surface was tested. With two or more ligands on the atom, one search alone can miss a far lower form. "], "members": [{"member": "Br", "note": "[Ga with 2 Br] + HBr → [Ga with 3 Br] + HF. With 2 Br, a ligand is mainly bonded to a neighbouring Ga atom. With 3 Br, 1 of the surface's own F has gone to a new site, and that state's energy includes this, on which the methods can differ much. With 3 Br, a ligand is mainly bonded to a neighbouring Ga atom. Its own record lists a doubt.", "r²SCAN+rVV10": -0.49, "HSE06-D3(BJ)": -0.76, "rev-vdW-DF2": -0.49, "RPBE": -0.27, "ωB97M-V": -0.54}, {"member": "CH₃", "note": "[Ga with 2 CH₃] + CH₄ → [Ga with 3 CH₃] + HF. With 2 CH₃, the Ga atom has moved 4.7 Å from its site, and is already partly removed, with no bond left to the N of the crystal. With 3 CH₃, the Ga atom has moved 4.5 Å from its site, and is already partly removed, with no bond left to the N of the crystal. With 3 CH₃, a ligand is mainly bonded to a neighbouring Ga atom. By a learned potential, the surface with 3 CH₃ on its Ga atom and 3 F fewer is metastable by about 3.1 eV. Its own record lists a doubt.", "r²SCAN+rVV10": 1.86, "HSE06-D3(BJ)": 1.65, "rev-vdW-DF2": 1.66, "RPBE": 1.84, "ωB97M-V": 1.74}, {"member": "Cl", "note": "[Ga with 2 Cl] + HCl → [Ga with 3 Cl] + HF. With 2 Cl, a ligand is mainly bonded to a neighbouring Ga atom. With 3 Cl, a ligand is mainly bonded to a neighbouring Ga atom. Its own record lists a doubt.", "r²SCAN+rVV10": -0.32, "HSE06-D3(BJ)": -0.53, "rev-vdW-DF2": -0.35, "RPBE": -0.18, "ωB97M-V": -0.36}, {"member": "Me₂amd", "note": "[Ga with 2 Me₂amd] + H(Me₂amd) → [Ga with 3 Me₂amd] + HF. With 2 Me₂amd, the Ga atom has moved 5.2 Å from its site, and is already partly removed, with no bond left to the N of the crystal. With 3 Me₂amd, the Ga atom has moved 5.4 Å from its site, and is already partly removed, with no bond left to the N of the crystal. Me₂amd is N,N'-dimethylacetamidinate. By a learned potential, the surface with 3 Me₂amd on its Ga atom and 3 F fewer is metastable by about 3.8 eV. Its own record lists a doubt.", "r²SCAN+rVV10": -0.19, "HSE06-D3(BJ)": -0.27, "rev-vdW-DF2": -0.2, "ωB97M-V": -0.3}, {"member": "NMe₂", "note": "[Ga with 2 NMe₂] + HNMe₂ → [Ga with 3 NMe₂] + HF. With 2 NMe₂, 6 of the surface's own F have gone to new sites, and that state's energy includes this, on which the methods can differ much. With 3 NMe₂, the Ga atom has moved 4.2 Å from its site, and is already partly removed, with no bond left to the N of the crystal. NMe₂ is dimethylamide. By a learned potential, the surface with 3 NMe₂ on its Ga atom and 3 F fewer is metastable by about 2.8 eV. Its own record lists a doubt.", "r²SCAN+rVV10": 1.85, "HSE06-D3(BJ)": 1.56, "rev-vdW-DF2": 1.86, "RPBE": 2.46, "ωB97M-V": 1.63}, {"member": "OCH₃", "note": "[Ga with 2 OCH₃] + CH₃OH → [Ga with 3 OCH₃] + HF. With 2 OCH₃, 1 of the surface's own F has gone to a new site, and that state's energy includes this, on which the methods can differ much. With 3 OCH₃, 1 of the surface's own F has gone to a new site, and that state's energy includes this, on which the methods can differ much. By a learned potential, the surface with 3 OCH₃ on its Ga atom and 3 F fewer is metastable by about 0.7 eV. Its own record lists a doubt.", "r²SCAN+rVV10": 0.0, "HSE06-D3(BJ)": -0.1, "rev-vdW-DF2": -0.1, "RPBE": 0.21, "ωB97M-V": -0.03}, {"member": "hfac", "note": "[Ga with 2 hfac] + Hhfac → [Ga with 3 hfac] + HF. With 2 hfac, the Ga atom has moved 4.7 Å from its site, and is already partly removed, with no bond left to the N of the crystal. With 3 hfac, the Ga atom has moved 4.3 Å from its site, and is already partly removed, with no bond left to the N of the crystal. hfac is hexafluoroacetylacetonate. By a learned potential, the surface with 2 hfac on its Ga atom and 2 F fewer is metastable by about 3.0 eV. Its own record lists a doubt.", "r²SCAN+rVV10": -0.8, "HSE06-D3(BJ)": -0.43, "rev-vdW-DF2": -0.29, "RPBE": 1.4, "ωB97M-V": -0.84}]}]}